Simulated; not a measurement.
{"formula": "Nb6RhSb", "space_group": "Pm-3", "property": "a calculation that gave no result", "of": {"calculation": "the spins' linear response", "settings": {"transition": "Curie", "functional": "r2SCAN"}}, "method": {"name": "the spins' linear response, for the crystal as relaxed in r²SCAN", "program": "dft"}, "caution": "The crystal's structure or ground state is in some doubt; see the notes after the results.", "structure": {"cell": {"a": 5.217}, "sites": [["Nb", "6f", 0.2444, 0, 0.5], ["Rh", "1a", 0, 0, 0], ["Sb", "1b", 0.5, 0.5, 0.5]], "relaxed_in": "r²SCAN", "starting_structure": "a calculated one from the Open Quantum Materials Database"}, "ground_state": {"method": "r²SCAN", "program": "dft", "energy_above_hull_meV_per_atom": 93, "magnetic_order": "ferromagnetic"}, "notes_on_the_results": {"notes": ["The calculation in r²SCAN gave no ordering temperature. In this calculation the moments die, so there is nothing to couple.", "The remaining notes are on the crystal's structure and ground state.", "DFT often gives a metal weak moments that the real one lacks, so this one's may not be real."]}, "run_times": {"this_calculation": ["r²SCAN single point (8 atoms, 5×5×5 k-mesh, spin-polarised, light settings): 8 s on 4 vCPUs (Intel Xeon)."]}}